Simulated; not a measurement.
{"formula": "TlBa2Cu2CmO7", "space_group": "Pmm2", "property": "magnetic ground state among collinear orders", "method": {"name": "r²SCAN+U (U = 3 eV on Cu)", "program": "dft", "known_error": "It can choose the wrong order, or give one to a crystal that really has none, and on three antiferromagnets of divalent Cu in our tests, r²SCAN with a U made the strongest coupling 1.3 to 1.9 times the measured one."}, "notes": ["The moments are spins alone, and a site's is that within a sphere whose radius is about 0.4 of its atom's shortest bond.", "The values with spin–orbit coupling rest on a further run, with no atom moved and the spins started along c. All the others leave it out.", "Nearly all the compounds of Cm from which the hull is built are copies of like elements' compounds, so a missing competing phase is likelier than usual.", "The ground state's band edges weren't searched for again with spin–orbit coupling, so its gap with that may be too wide. The ground state's two gaps alone don't show whether spin–orbit coupling has inverted the bands.", "In our tests on ten oxides and oxychlorides of divalent Cu, the gap in r²SCAN with a U missed measured ones by 0.4 eV on average, and was from 1.0 too narrow to 0.4 too wide.", "With spin–orbit coupling a gap in r²SCAN+U is usually too narrow, unless the bands are inverted, so it needn't be nearer the real one than the gap without.", "Where Cu is beyond divalent, the gap and the moments can be false: r²SCAN with a U gave both to LaCuO₃, whose films are paramagnetic metals (Wang et al., arXiv:2504.07369, 2025)."], "caution": "Some of these results are doubtful; see the notes after them.", "values": {"magnetic_order": "antiferromagnetic", "kind_of_order_is_decided_in_this_method": true, "net_moment_μB_per_formula_unit": 0.0, "site_moments_μB": {"Cu": [0.58, -0.58], "Cm": [6.49, -6.49]}, "with_spin_orbit": {"sizes_of_spin_moments_μB": {"Cu": 0.57, "Cm": 6.3}}, "without_it_on_the_same_k_points": {"sizes_of_spin_moments_μB": {"Cu": 0.58, "Cm": 6.49}}, "list_of_orders": [{"order": "the ground state's order (spins opposed in half of the Cm–Cu pairs at 3.24 Å, all of the Cu–Cu pairs at 3.38 Å, all at 3.89 Å, all at 3.92 Å and all at 9.20 Å)", "energy_meV_per_magnetic_atom": -119}, {"order": "spins opposed in half of the Cm–Cu pairs at 3.24 Å, all of the Cu–Cu pairs at 3.38 Å, all at 3.89 Å, all at 3.92 Å and none at 9.20 Å", "energy_meV_per_magnetic_atom": -119}, {"order": "spins opposed in half of the Cm–Cu pairs at 3.24 Å, none of the Cu–Cu pairs at 3.38 Å, all at 3.89 Å, all at 3.92 Å and all at 9.20 Å", "energy_meV_per_magnetic_atom": -117}, {"order": "Cm opposed to Cu (spins opposed in all of the Cm–Cu pairs at 3.24 Å, none of the Cu–Cu pairs at 3.38 Å, none at 3.89 Å, none at 3.92 Å and none at 9.20 Å)", "energy_meV_per_magnetic_atom": -20}, {"order": "Cm opposed to Cu (spins opposed in all of the Cm–Cu pairs at 3.24 Å, none of the Cu–Cu pairs at 3.38 Å, none at 3.89 Å, none at 3.92 Å and none at 9.20 Å) (0.4 μB on Cu)", "energy_meV_per_magnetic_atom": 0}]}, "structure": {"cell": {"a": 3.89, "b": 12.58, "c": 3.915}, "sites": [["Tl", "1a", 0, 0, 0], ["Ba", "2h", 0.5, 0.2061, 0.44], ["Cu", "2g", 0, 0.365, 0.9399], ["Cm", "1d", 0.5, 0.5, 0.4404], ["O", "1c", 0.5, 0, 0.3278], ["O", "2g", 0, 0.1658, 0.923], ["O", "2g", 0, 0.3799, 0.4399], ["O", "2h", 0.5, 0.3806, 0.9413]], "relaxed_in": "r²SCAN+U (U = 3 eV on Cu)", "starting_structure": "a guess, made by putting other elements into another crystal's structure, with its cell estimated from like compounds, by learned potentials and a fit to DFT's volumes"}, "ground_state": {"method": "r²SCAN+U", "program": "dft", "energy_above_hull_meV_per_atom": 0}, "notes_on_the_results": {"notes": ["By their coarse meshes of k-points, the list's energies can be several meV off.", "Spins are opposed in half of the Cm–Cu pairs at 3.24 Å and in all of the Cu–Cu pairs at 3.40 Å. The pairs that O bridges at over 140° are Cu–O–Cu at 3.89 Å (168°) and 3.92 Å (169°), all opposed.", "This is the lowest state found from 17 collinear starts. The list's distances and energies, per Cu or Cm atom, are from rougher runs with fewer k-points, on the structure relaxed from parallel spins. With the two compared states relaxed and with the full k-points, this state lies 101 meV per Cu or Cm atom below the state that parallel spins led to. Some spins of a parallel start turned over by themselves, so there is no relaxed parallel state to compare with. The list leaves out further states, from −117 up. In the list, the states at −20 and 0 are metals.", "The electrons with a U may settle in several states, and this is the lowest that a search found in this cell."]}}